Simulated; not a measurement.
{"formula": "KSnSe3", "space_group": "P-1", "property": "effective masses", "method": {"name": "r²SCAN+rVV10 without spin–orbit coupling or phonons, as the bare bands' conductivity masses, averaged over each edge's carriers at 300 K", "program": "The DFT code and BoltzTraP2 26.3.1", "known_error": "In our tests against HSE06 with spin–orbit coupling, r²SCAN's mean masses were 8% off for the electrons of 12 semiconductors and 13% off for the holes of nine, which were mostly too light."}, "notes": ["A carrier's mass is the harmonic mean over directions.", "The distance to the next band is the least at one k-point, among the states within 0.1 eV of the edge.", "Coordinates of k are in the reciprocal axes of the conventional cell."], "caution": "The crystal's structure or ground state is in some doubt; see the notes after the results.", "structure": {"cell": {"a": 6.936, "b": 6.68, "c": 8.222, "alpha": 115.42, "beta": 97.87, "gamma": 109.74}, "sites": [["K", "2i", 0.1173, 0.1553, 0.3533], ["Sn", "2i", 0.2982, 0.5956, 0.0742], ["Se", "2i", -0.0183, 0.534, 0.2337], ["Se", "2i", 0.3687, 0.2396, 0.0556], ["Se", "2i", 0.4247, -0.0101, 0.6207]], "relaxed_in": "r²SCAN+rVV10", "starting_structure": "a calculated one, made by putting other elements into a structure from the Materials Project or the Crystallography Open Database and relaxing it with the learned potential PET-OMat"}, "values": {"electron_mass_mₑ": 0.51, "electron_masses_by_direction_mₑ": {"at 19° from the normal to the ab plane": 0.25, "at 10° from a": 1.0, "at 17° from [01−1]": 1.1}, "electron_density_of_states_mass_mₑ": 0.62, "effective_density_of_conduction_states_at_300_K_per_cm3": 1.2e+19, "conduction_bottom_at": "zone-boundary point k = (0, 0.5, −0.5)", "distance_to_the_next_conduction_band_eV": 0.99, "hole_mass_mₑ": 1.3, "hole_masses_by_direction_mₑ": {"at 4° from c": 0.64, "at 22° from [1−10]": 2.6, "at 13° from the normal to the bc plane": 3.3}, "hole_density_of_states_mass_mₑ": 1.6, "effective_density_of_valence_states_at_300_K_per_cm3": 5.1e+19, "valence_top_at": "zone-boundary point k = (0.5, −0.5, 0)", "distance_to_the_next_valence_band_eV": 0.5}, "ground_state": {"method": "r²SCAN+rVV10", "program": "dft", "energy_above_hull_meV_per_atom": 24, "magnetic_order": "none"}, "notes_on_the_results": {"notes": ["The remaining notes are on the crystal's structure and ground state.", "At its size, the gap in r²SCAN+rVV10 is typically 20 to 40% too narrow, by our tests, and can be under half the real one."]}, "run_times": {"this_property": ["r²SCAN+rVV10 single point with band energies, 5 runs (10 atoms, 36 k-points): from 7 s (bands at 92 k-points) to 14 s (bands at 320 k-points) on 16 vCPUs (AMD EPYC), summing to 57 s.", "BoltzTraP2, band interpolation and Boltzmann transport (10 atoms, 3 bands, 613 irreducible k-points): 9 s on 4 vCPUs (Intel Xeon).", "Together these used 16 vCPU-minutes."]}}